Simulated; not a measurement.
{"material": "amorphous SiO₂/largely crystalline HfO₂ with an oxide layer of 75% Sr and 25% Tc", "family": "dipole layers between amorphous silica and largely crystalline hafnia", "design": {"dopant": "Tc", "codopant": "Sr", "share": 75}, "added_cations_1e14_per_cm2": {"Sr": 5.44, "Tc": 1.81}, "method": "Learned potentials made this structure. NEP89 quenched the two films, and PET-MAD relaxed them, and then, with every mass set to 25 u, melted the middle of the stack at 5000 K, held it at 3200 K for 4.5 ps, cooled it to 1400 K in 9 ps and then to 100 K, and relaxed it. r²SCAN at 500 eV (PAW, Γ point, dipole correction) then relaxed it for up to 12 steps, towards 0.12 eV/Å. Atoms tagged 0 stayed where the potentials put them, and those tagged 2 moved as one body. The undoped stacks' and crystalline oxides' values were calculated beforehand in the DFT code, with the same PAW files. A threshold shift is the vacuum step of a blank, which is the same stack with a layer of HfO₂, less this stack's. In trials with Tc alone, no chain of bonds joined the silica to the hafnia in 8 of 11 cells. The shift of such a cell is that of two separate faces with the oxide between them, and not of a bonded gate stack.", "check_against_measurements": "This method missed its check: for six elements, differences between mean shifts were 0.32 V off, where 0.25 was allowed and predicting no change gives 0.44. That supports a large change's direction, and not its size. The other quantities are unchecked. Measured with Sr alone, in other stacks: the most negative of five caps of unknown dose (Kirsch et al., Applied Physics Letters, 2008), whose shifts were 0.25 to 0.6 V in size (Sivasubramani et al., VLSI Symposium 2007). No measured shift was compared for Tc.", "limits": "There is no silicon channel, gate metal or fixed charge, and the layer was put at the interface by hand. The potentials have no explicit long-range electrostatics. PET-MAD's energies favour large dipoles more than r²SCAN's do, so it probably exaggerates differences between layers. The slab's free faces can set its gap. The melt's height is fixed by an assumed volume for each oxide, which the added thickness mostly repeats.", "note": "This is one small glass. Its step scatters from glass to glass by 0.6 to 1.2 V, depending on the layer, so only the mean of many is a prediction. A state's shares are as the DFT code divides it among the atoms, and another division would give other shares.", "zero_of_the_shifts": "The blank only adds HfO₂ to HfO₂, which should shift nothing, yet its vacuum step lies 0.26 ± 0.05 V from that of the stack with no layer, for an unknown cause. So the zero of these shifts is unsure by about that much, and those from the blank were mostly more negative than the measured ones.", "threshold_shift_of_all_cells_V": {"mean": -0.883, "standard_error": 0.09, "cells": 110, "mean_from_the_stack_with_no_layer": -0.602}, "r2SCAN": {"vacuum_step_hafnia_less_silica_eV": -2.04, "slab_gap_eV": 1.097, "highest_filled_state_shares": {"Si": 0.03, "O": 0.94, "Hf": 0.0, "Sr": 0.02, "Tc": 0.0}, "lowest_empty_state_shares": {"Si": 0.0, "O": 0.48, "Hf": 0.01, "Sr": 0.01, "Tc": 0.5}, "threshold_shift_V": 0.346, "largest_force_left_eV_per_angstrom": 0.06, "dopants": {"Sr": {"effective_coordination_number": 4.9, "oxygen_bond_angstrom": 2.511, "share_of_its_oxygens_on_Si": 0.31, "share_of_its_oxygens_on_Hf": 0.55}, "Tc": {"effective_coordination_number": 3.89, "oxygen_bond_angstrom": 1.726, "share_of_its_oxygens_on_Si": 0.0, "share_of_its_oxygens_on_Hf": 0.25}}, "Si_O_Si_bridges": 46, "oxygens_on_one_Si": 5, "O_O_bonds": 0}, "structure_from_the_learned_potentials": {"cell_angstrom": [10.5, 10.5, 30.0], "elements": "Si O O O O O Si O O O O O Si Si O Si O O O Si O O O Si O Si Si Si O O Si Si O Si Si Si O O O Si Si O Si O O Si O O O O O Si O Si O O O O Si O Si O Si O O O O O O O O O O O O O O O Hf Hf O O O O O Hf Hf Hf Hf O O O O O O O Hf O Hf Hf O Hf O Hf Hf O O O O O Hf O O O O O O Hf O O O Hf O O Hf Hf O Hf O O Hf O Hf Hf O Hf O O O O O O Hf Hf Sr O Tc O Sr O O O Tc Sr O O O O Sr Sr O O O Sr O", "tags": "110111110011111110000100100001110110001000001000001010101010001011100111111222121221212111212211212222212221112112122112121111122212212211122211111111111111111111111", "positions_angstrom": [[10.098, 1.226, 11.704], [8.128, 2.374, 15.23], [5.498, 1.942, 7.783], [5.128, 7.395, 11.758], [9.338, 2.256, 12.705], [3.514, 7.958, 9.81], [2.486, 6.778, 9.433], [1.353, 10.073, 14.969], [8.62, 5.064, 6.683], [3.021, 6.167, 7.989], [3.762, 1.246, 12.448], [7.168, 6.139, 11.591], [4.901, 8.371, 10.53], [6.447, 3.251, 11.592], [3.72, 5.648, 12.902], [8.405, 2.971, 13.807], [5.331, 4.419, 11.552], [2.45, 4.68, 5.78], [6.457, 4.384, 8.012], [3.416, 8.642, 6.244], [3.221, 0.674, 7.423], [8.302, 5.869, 9.207], [1.993, 8.897, 7.04], [6.089, 3.212, 6.961], [9.126, 4.493, 13.914], [8.752, 9.887, 7.305], [2.376, 6.126, 6.474], [6.188, 8.374, 7.795], [5.011, 3.895, 5.957], [3.727, 1.484, 9.85], [2.417, 5.101, 12.142], [4.593, 0.957, 11.119], [9.232, 0.253, 6.006], [8.148, 5.231, 10.704], [9.971, 5.562, 12.982], [0.744, 7.982, 7.567], [3.233, 3.182, 7.776], [9.786, 8.64, 7.478], [1.034, 7.515, 9.112], [7.53, 5.58, 7.799], [8.826, 3.444, 6.584], [0.48, 1.343, 7.623], [0.002, 1.269, 6.064], [3.533, 9.895, 5.214], [2.304, 5.699, 10.612], [3.462, 3.5, 6.176], [7.404, 2.807, 6.113], [4.726, 8.61, 7.177], [8.807, 0.345, 8.624], [3.287, 2.171, 5.27], [6.019, 5.799, 13.911], [3.953, 1.818, 8.325], [1.124, 1.167, 12.318], [2.821, 0.724, 5.817], [2.429, 3.474, 12.121], [9.991, 2.781, 5.656], [5.963, 1.8, 11.084], [9.069, 2.975, 8.126], [5.491, 5.9, 12.389], [6.768, 6.92, 7.377], [9.789, 1.638, 8.683], [0.836, 6.633, 6.636], [2.378, 2.018, 12.832], [7.237, 9.408, 7.131], [4.87, 9.891, 11.038], [10.275, 1.883, 10.189], [7.705, 3.681, 10.656], [3.229, 7.18, 5.563], [1.272, 0.677, 5.302], [9.631, 5.415, 11.372], [6.909, 3.144, 13.139], [6.123, 8.388, 9.417], [3.836, 5.575, 21.186], [8.914, 5.223, 21.101], [0.9, 5.483, 20.579], [10.151, 5.43, 24.737], [2.094, 5.436, 24.776], [7.662, 3.688, 22.968], [3.366, 2.211, 18.541], [0.946, 0.18, 24.357], [1.33, 0.465, 20.143], [10.188, 3.68, 22.78], [2.095, 8.93, 24.776], [4.1, 5.964, 16.348], [4.896, 5.442, 24.718], [2.459, 9.516, 19.451], [3.526, 8.935, 23.242], [4.983, 3.999, 20.587], [7.841, 4.869, 19.258], [6.113, 5.832, 19.937], [4.897, 1.941, 24.72], [4.135, 7.487, 18.793], [10.188, 7.182, 22.78], [4.937, 7.187, 22.76], [3.55, 8.871, 21.084], [4.246, 2.108, 16.767], [8.779, 5.438, 23.264], [9.422, 6.982, 13.494], [8.778, 1.938, 23.264], [0.946, 7.183, 24.359], [7.664, 7.19, 22.969], [6.187, 0.19, 24.352], [4.896, 8.939, 24.716], [2.91, 0.736, 15.903], [0.948, 3.682, 24.359], [2.408, 0.182, 22.958], [4.936, 3.685, 22.764], [2.732, 9.2, 17.457], [6.412, 7.749, 17.464], [6.736, 3.246, 19.899], [6.188, 3.689, 24.351], [1.903, 1.337, 17.509], [9.387, 3.577, 18.968], [7.336, 5.44, 24.781], [3.961, 2.282, 20.692], [2.41, 3.685, 22.962], [10.151, 8.938, 24.736], [5.248, 5.91, 17.832], [9.254, 1.936, 21.145], [2.098, 1.931, 24.776], [9.12, 8.868, 21.129], [6.188, 7.19, 24.348], [9.24, 9.216, 14.79], [4.254, 4.19, 18.702], [4.884, 9.282, 17.464], [10.182, 7.049, 20.583], [8.962, 10.312, 18.902], [3.527, 1.934, 23.244], [7.338, 1.941, 24.786], [7.66, 0.191, 22.97], [10.449, 3.777, 20.685], [7.336, 8.941, 24.782], [3.526, 5.437, 23.244], [7.68, 8.712, 18.909], [2.408, 7.185, 22.957], [8.778, 8.94, 23.263], [8.747, 6.917, 19.101], [7.018, 4.977, 17.424], [1.42, 3.26, 19.168], [4.935, 0.188, 22.763], [10.156, 1.932, 24.733], [10.186, 0.178, 22.777], [4.869, 7.339, 20.691], [9.969, 0.166, 20.582], [4.375, 4.09, 14.848], [10.253, 2.563, 16.594], [0.341, 8.764, 14.396], [4.538, 10.057, 15.743], [5.896, 0.627, 20.552], [4.102, 0.257, 18.93], [10.484, 5.23, 17.339], [0.755, 8.617, 12.75], [0.668, 3.648, 17.498], [7.797, 6.394, 15.256], [1.085, 5.45, 13.031], [6.524, 10.267, 18.112], [2.14, 3.989, 16.694], [9.366, 10.342, 11.618], [7.894, 1.708, 17.386], [9.026, 8.176, 11.278], [2.554, 2.131, 14.446], [6.389, 8.663, 20.38], [0.976, 8.138, 19.55], [2.016, 6.826, 17.359], [0.836, 7.43, 15.37]]}, "structure_after_r2SCAN": {"cell_angstrom": [10.5, 10.5, 30.0], "elements": "Si O O O O O Si O O O O O Si Si O Si O O O Si O O O Si O Si Si Si O O Si Si O Si Si Si O O O Si Si O Si O O Si O O O O O Si O Si O O O O Si O Si O Si O O O O O O O O O O O O O O O Hf Hf O O O O O Hf Hf Hf Hf O O O O O O O Hf O Hf Hf O Hf O Hf Hf O O O O O Hf O O O O O O Hf O O O Hf O O Hf Hf O Hf O O Hf O Hf Hf O Hf O O O O O O Hf Hf Sr O Tc O Sr O O O Tc Sr O O O O Sr Sr O O O Sr O", "tags": "110111110011111110000100100001110110001000001000001010101010001011100111111222121221212111212211212222212221112112122112121111122212212211122211111111111111111111111", "positions_angstrom": [[10.234, 1.315, 11.719], [8.418, 2.552, 15.218], [5.498, 1.942, 7.783], [5.188, 7.415, 11.703], [9.518, 2.416, 12.673], [3.553, 8.035, 9.783], [2.545, 6.832, 9.419], [1.867, 10.191, 14.855], [8.62, 5.064, 6.683], [3.021, 6.167, 7.989], [3.893, 1.302, 12.47], [7.288, 6.203, 11.562], [4.947, 8.426, 10.516], [6.583, 3.287, 11.59], [3.858, 5.681, 12.885], [8.579, 3.124, 13.772], [5.471, 4.46, 11.544], [2.45, 4.68, 5.78], [6.457, 4.384, 8.012], [3.416, 8.642, 6.244], [3.221, 0.674, 7.423], [8.351, 5.898, 9.165], [1.993, 8.897, 7.04], [6.089, 3.212, 6.961], [9.214, 4.684, 13.821], [8.752, 9.887, 7.305], [2.376, 6.126, 6.474], [6.188, 8.374, 7.795], [5.011, 3.895, 5.957], [3.796, 1.486, 9.861], [2.568, 5.136, 12.109], [4.696, 1.003, 11.125], [9.232, 0.253, 6.006], [8.262, 5.295, 10.674], [10.137, 5.668, 12.882], [0.744, 7.982, 7.567], [3.233, 3.182, 7.776], [9.786, 8.64, 7.478], [1.061, 7.551, 9.126], [7.53, 5.58, 7.799], [8.826, 3.444, 6.584], [0.48, 1.343, 7.623], [0.002, 1.269, 6.064], [3.533, 9.895, 5.214], [2.41, 5.77, 10.606], [3.462, 3.5, 6.176], [7.404, 2.807, 6.113], [4.726, 8.61, 7.177], [8.807, 0.345, 8.624], [3.287, 2.171, 5.27], [6.187, 5.917, 13.848], [3.953, 1.818, 8.325], [1.266, 1.271, 12.322], [2.821, 0.724, 5.817], [2.592, 3.52, 11.995], [9.991, 2.781, 5.656], [6.066, 1.849, 11.074], [9.069, 2.975, 8.126], [5.65, 5.96, 12.328], [6.768, 6.92, 7.377], [9.789, 1.638, 8.683], [0.836, 6.633, 6.636], [2.531, 2.126, 12.813], [7.237, 9.408, 7.131], [4.941, 9.93, 11.061], [10.334, 1.89, 10.168], [7.836, 3.738, 10.659], [3.229, 7.18, 5.563], [1.272, 0.677, 5.302], [9.768, 5.503, 11.28], [7.058, 3.182, 13.136], [6.15, 8.433, 9.403], [4.446, 6.083, 21.094], [9.492, 5.761, 20.996], [1.474, 6.012, 20.493], [10.795, 5.963, 24.642], [2.738, 5.969, 24.682], [8.306, 4.221, 22.874], [3.803, 2.635, 18.444], [1.59, 0.714, 24.262], [1.937, 0.891, 20.091], [10.832, 4.213, 22.685], [2.739, 9.462, 24.682], [4.597, 6.396, 16.266], [5.539, 5.975, 24.623], [3.033, 9.95, 19.351], [4.17, 9.468, 23.147], [5.543, 4.47, 20.467], [8.395, 5.42, 19.145], [6.662, 6.325, 19.815], [5.541, 2.474, 24.625], [4.668, 7.97, 18.695], [10.832, 7.715, 22.686], [5.581, 7.72, 22.665], [4.155, 9.38, 20.988], [4.599, 2.481, 16.661], [9.423, 5.971, 23.17], [9.718, 7.154, 13.318], [9.422, 2.471, 23.169], [1.59, 7.716, 24.264], [8.308, 7.723, 22.874], [6.831, 0.723, 24.257], [5.54, 9.472, 24.621], [3.267, 1.005, 15.871], [1.591, 4.214, 24.264], [3.052, 0.715, 22.864], [5.58, 4.218, 22.669], [3.266, 9.68, 17.318], [6.924, 8.233, 17.309], [7.318, 3.753, 19.804], [6.832, 4.222, 24.256], [2.316, 1.716, 17.479], [9.949, 4.122, 18.853], [7.98, 5.973, 24.686], [4.528, 2.758, 20.634], [3.054, 4.218, 22.867], [10.795, 9.471, 24.641], [5.749, 6.366, 17.735], [9.882, 2.466, 21.042], [2.742, 2.464, 24.681], [9.767, 9.385, 21.063], [6.832, 7.722, 24.254], [9.742, 9.362, 14.74], [4.796, 4.62, 18.591], [5.433, 9.772, 17.316], [10.744, 7.57, 20.476], [9.508, 10.812, 18.835], [4.171, 2.467, 23.15], [7.982, 2.474, 24.692], [8.304, 0.724, 22.875], [11.022, 4.311, 20.585], [7.98, 9.474, 24.687], [4.17, 5.97, 23.149], [8.224, 9.214, 18.71], [3.051, 7.718, 22.862], [9.422, 9.473, 23.168], [9.298, 7.431, 18.988], [7.546, 5.474, 17.329], [1.922, 3.735, 19.074], [5.579, 0.721, 22.668], [10.8, 2.465, 24.638], [10.83, 0.711, 22.682], [5.449, 7.838, 20.583], [10.56, 0.678, 20.487], [4.635, 4.323, 14.853], [10.674, 3.142, 16.48], [0.814, 8.923, 14.243], [5.023, 10.506, 15.615], [6.448, 1.092, 20.423], [4.632, 0.72, 18.819], [11.025, 5.776, 17.266], [1.147, 8.776, 12.58], [1.13, 4.17, 17.405], [7.99, 6.795, 14.994], [1.228, 5.442, 12.991], [7.066, 10.764, 17.98], [2.62, 4.4, 16.596], [9.525, 10.416, 11.713], [8.422, 2.252, 17.428], [9.501, 8.28, 11.075], [2.721, 2.341, 14.417], [6.991, 9.135, 20.224], [1.542, 8.596, 19.386], [2.542, 7.329, 17.184], [1.336, 7.539, 15.122]]}, "run_times": ["melt and quench of 2 cells with the learned potential PET-MAD, 64 runs (165 atoms): 2,570 to 5,866 s each on 4 vCPUs (AMD EPYC, Intel Xeon).", "r²SCAN relaxation, 127 runs (165 atoms): 171 to 1,228 s each on 16 vCPUs (AMD EPYC, Intel Xeon).", "HSE06 single point, 4 runs (165 atoms): 699 to 2,235 s each on 16 vCPUs (AMD EPYC, Intel Xeon)."]}